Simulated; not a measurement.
{"formula": "GaF3", "space_group": "R-3c", "property": "Seebeck coefficient against doping and temperature", "of": {"carriers": "holes"}, "method": {"name": "Boltzmann equation at a constant relaxation time, on r²SCAN's bands with spin–orbit coupling", "program": "The DFT code and BoltzTraP2 26.3.1"}, "notes": ["BoltzTraP2 interpolated the bands from 85 k-points that symmetry leaves distinct, and misses further points near the edges by about 1 meV.", "Each mass is that of one parabolic band with as many holes and the same conductivity or Seebeck coefficient.", "The values without an axis are for grains of all orientations side by side.", "While one sign of carrier conducts, the coefficient depends on how the relaxation time changes with energy, and not on its length. The second set of values has scattering in proportion to the density of states, which in doped crystals missed measurements by more, nearly always falling short, and sometimes had the wrong sign.", "Doping only moves the Fermi level in the static crystal's bands, which is crude at 10²¹ per cm³. Phonon drag and polarons are left out, and whether the crystal can be so doped or so heated isn't calculated.", "The remaining notes are on the crystal's structure and ground state.", "The gap of a halide in r²SCAN is typically 25 to 35% too narrow, by our tests."], "caution": "Some of these results are doubtful; see the notes after them.", "values": {"net_doping_per_cm3": [1e+18, 1e+19, 1e+20, 1e+21], "seebeck_coefficient_microvolt_per_K": {"300 K": [860, 661, 463, 267], "600 K": [910, 712, 514, 315], "900 K": [940, 742, 544, 345]}, "seebeck_coefficient_with_scattering_by_density_of_states_microvolt_per_K": {"300 K": [815, 616, 418, 225], "600 K": [885, 686, 488, 290], "900 K": [921, 723, 524, 326]}, "seebeck_coefficient_by_axis_microvolt_per_K": {"a": {"300 K": [870, 671, 473, 276], "600 K": [914, 716, 517, 318], "900 K": [942, 744, 546, 347]}, "c": {"300 K": [846, 648, 450, 254], "600 K": [905, 706, 508, 310], "900 K": [937, 739, 541, 342]}}, "conductivity_over_relaxation_time_1e18_per_ohm_m_s": {"300 K": [0.0031, 0.031, 0.31, 3.1], "600 K": [0.0024, 0.024, 0.24, 2.4], "900 K": [0.0018, 0.018, 0.18, 1.8]}, "conductivity_over_relaxation_time_by_axis_1e18_per_ohm_m_s": {"a": {"300 K": [0.0027, 0.027, 0.27, 2.7], "600 K": [0.0022, 0.022, 0.22, 2.1], "900 K": [0.0017, 0.017, 0.17, 1.6]}, "c": {"300 K": [0.004, 0.04, 0.4, 3.9], "600 K": [0.0029, 0.029, 0.29, 2.8], "900 K": [0.0021, 0.021, 0.21, 2.1]}}, "fermi_level_below_the_valence_band_top_eV": {"300 K": [-0.2, -0.14, -0.08, -0.02], "600 K": [-0.45, -0.33, -0.21, -0.09], "900 K": [-0.72, -0.54, -0.36, -0.18]}, "conductivity_mass_in_electron_masses": {"300 K": [9.0, 9.0, 9.0, 9.1], "600 K": [12, 12, 12, 12], "900 K": [16, 16, 16, 16]}, "seebeck_mass_in_electron_masses": {"300 K": [17, 17, 17, 17], "600 K": [13, 13, 13, 12], "900 K": [11, 11, 11, 10]}, "highest_power_factor_over_relaxation_time_1e10_W_per_m_K2_s": {"300 K": 22, "600 K": 23, "900 K": 21}, "doping_at_that_power_factor_per_cm3": {"300 K": 1e+21, "600 K": 1e+21, "900 K": 1e+21}, "seebeck_coefficient_at_that_power_factor_microvolt_per_K": {"300 K": 267, "600 K": 315, "900 K": 345}, "gap_of_these_bands_eV": 6.22}, "structure": {"cell": {"a": 4.936, "c": 13.1}, "sites": [["Ga", "6b", 0, 0, 0], ["F", "18e", 0.3805, 0, 0.25]], "relaxed_in": "r²SCAN", "starting_structure": "a measured one from the Crystallography Open Database"}, "ground_state": {"method": "r²SCAN", "program": "dft", "energy_above_hull_meV_per_atom": 0, "magnetic_order": "none"}, "notes_on_the_results": {"notes": ["The holes are so heavy that they may hop rather than move in bands, which the calculation assumes.", "The bands have a gap of 6.22 eV, against a gap of 6.22 eV without spin–orbit coupling.", "Within 0.3 eV of their top, the valence bands have maxima at Γ (one valley), at the zone-boundary point k = (0, 0.5, 1) (3 valleys, 0.03 eV lower), at Γ (one valley, 0.03 eV lower), at the zone-boundary point k = (0, 0, 1.5) (one valley, 0.17 eV lower) and further off at other points. Here k is in the reciprocal axes of the conventional cell. Valleys with a barrier of under 15 meV between them count as one.", "The highest power factor is sought among the dopings of 10¹⁷ to 10²¹ per cm³ that give the coefficient the carriers' own sign, and leave the Fermi level within 0.5 eV of the gap. At 300, 600 and 900 K it is still rising at one of those limits."], "on_the_method": {"known_error": "In our only tests with gaps over 1 eV in r²SCAN, on three oxides and TiCoSb, whose gaps reach 2.2 eV, it fell short of all 14 measured coefficients, typically by a third."}}, "run_times": {"this_property": ["r²SCAN+SOC single point with band energies, 2 runs (8 atoms, 100 k-points): 7 s (bands at 46 k-points) and 9 s (bands at 49 k-points) on 16 vCPUs (AMD EPYC).", "r²SCAN+SOC single point with band energies (8 atoms, 100 k-points, bands at 18 k-points): 12 s on 4 vCPUs (AMD EPYC).", "BoltzTraP2, band interpolation and Boltzmann transport (8 atoms, 11 bands, 85 irreducible k-points): 10 s on 4 vCPUs (AMD EPYC).", "BoltzTraP2, band interpolation and search for valleys (8 atoms, 11 bands, 85 irreducible k-points): 6 s on 4 vCPUs (AMD EPYC).", "Together these used 6.1 vCPU-minutes."]}}